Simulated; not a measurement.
{"formula": "Na2NpO2Br4", "space_group": "C2/m", "property": "band gap", "method": {"name": "HSE06, without phonons or spin–orbit coupling", "program": "dft", "known_error": "We have no test on such magnets, and in our tests on four magnetic dioxides of actinides HSE06 missed the measured gap by 0.3 eV on average."}, "notes": ["Whether the gap is direct is judged in the zone of the magnetic cell, which is twice as large as the crystal's primitive cell and folds its bands.", "Spin–orbit coupling, which is left out, splits a partly filled f shell, and may change this gap markedly.", "The remaining notes are on the crystal's structure and ground state.", "A partly filled 5f shell has several states in r²SCAN, and a calculation can end in one that is up to 0.1 eV per atom above the lowest, with another gap and another ranking of the magnetic orders.", "The ground state's moments on neptunium are the spins alone, without the orbital moments that spin–orbit coupling brings. The real moments on neptunium, and their order, may be quite different, or they may vanish.", "r²SCAN puts the filled 5f levels of neptunium too high and the empty ones too low, so the real gap may be much wider than r²SCAN's, as it was by 1.5 to 2 eV in our tests of three dioxides.", "r²SCAN+rVV10 can choose the wrong magnetic order, or give one to a crystal that really has none."], "values": {"band_gap_eV": 2.64, "gap_type": "direct", "least_direct_gap_eV": 2.64, "band_gap_with_spin_orbit_eV": null, "sizes_of_the_largest_moments_within_atomic_spheres_μB": {"Np": 0.81}}, "structure": {"cell": {"a": 12.05, "b": 7.657, "c": 4.968, "beta": 92.3}, "sites": [["Na", "4i", 0.3229, 0, 0.2492], ["Np", "2a", 0, 0, 0], ["O", "4i", 0.0935, 0, 0.7413], ["Br", "8j", 0.1308, 0.268, 0.2401]], "relaxed_in": "r²SCAN+rVV10", "starting_structure": "a calculated one from the Alexandria database"}, "ground_state": {"method": "r²SCAN+rVV10", "program": "dft", "energy_above_hull_meV_per_atom": 83, "band_gap_eV": 1.25, "band_gap_with_spin_orbit_eV": 0.87, "magnetic_order": "antiferromagnetic"}, "notes_on_the_results": {"notes": ["HSE06 with spin–orbit coupling isn't set up here for magnets. The change that the coupling makes in r²SCAN+rVV10 would leave a gap of 2.26 eV, but what it does to this partly filled shell there needn't hold in HSE06."]}, "run_times": {"this_property": ["HSE06 single point with band energies, 2 runs (18 atoms, 18 k-points, bands at 10 k-points, spin-polarised): 13 to 15 min each on 16 vCPUs (Intel Xeon).", "PBEsol+U single point, 2 runs (18 atoms, 6 k-points, spin-polarised): 15 to 19 s each on 4 vCPUs (Intel Xeon).", "PBEsol+U search for the lowest filling of the orbitals (18 atoms, 6 k-points, spin-polarised, light settings): 49 s on 4 vCPUs (Intel Xeon).", "Together these used 7.5 vCPU-hours."]}}